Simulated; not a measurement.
{"formula": "Fe2WO6", "space_group": "Pbcn", "property": "relaxed structure and formation energy", "method": {"name": "r²SCAN+U (U = 2.5 eV on Fe and 3 eV on W)", "program": "dft", "known_error": "On oxides and halides with a U in our tests, it missed measured formation enthalpies by 0.03 eV per atom and volumes by 1% on average. Its competing phases and elements may have used one too. Put on one zero, their energies agreed within 0.13 meV per atom in nine of ten, but about one magnetic run in fifty ended in another state."}, "notes": ["A learned potential took the relaxation's first steps, and DFT finished it. No distortion of lower symmetry was looked for, except any that an order of spins or orbitals brings, so the crystal may be unstable against one.", "The values with spin–orbit coupling rest on a further run, with no atom moved and the spins started along c. All the others leave it out.", "The hull is built from a list of measured and predicted phases of these elements, in the same method. Most of those were relaxed by a learned potential and then loosely by DFT, which in a few left the potential's cell as it was.", "The energies of the metals with a U, and of O₂, F₂ and Cl₂, each have a shift that is fitted to measured formation enthalpies.", "A label such as Fe1 counts that element's sites, in the structure's order.", "The formation energy is relative to Fe's fitted energy, W's fitted energy and O₂'s fitted energy.", "Our list of phases has no other structure of this formula, so none was compared.", "The formation energy isn't corrected for spin–orbit coupling.", "In our tests on oxides, the gap in r²SCAN with a U missed measured ones by 0.5 eV on average, and was about as often too wide as too narrow.", "r²SCAN+U can choose the wrong magnetic order, or give one to a crystal that really has none."], "values": {"formation_energy_eV_per_atom": -1.914, "energy_above_hull_meV_per_atom": 10, "band_gap_eV": 2.04, "gap_is_direct": true, "least_direct_gap_eV": 2.04, "density_g_per_cm3": 6.82, "volume_Å3_per_atom": 10.59, "magnetic_order": "antiferromagnetic", "kind_of_order_is_decided_in_this_method": true, "net_moment_μB_per_formula_unit": 0.0, "band_gap_with_spin_orbit_eV": 2.03, "dimensions_of_bonding": 3, "is_polar": false, "nearest_neighbours_Å": {"W–O": 1.88, "Fe–O": 1.94}, "neighbours": {"Fe1": "6 O (2 at 1.94, 2 at 2.05 and 2 at 2.10 Å) [FeO₆ octahedron, angles 79 to 105°]", "Fe2": "6 O (2 at 1.94, 2 at 1.98 and 2 at 2.15 Å) [FeO₆ octahedron, uneven bonds, angles 76 to 102°]", "W": "6 O (2 at 1.88, 2 at 1.91 and 2 at 1.98 Å) [WO₆ octahedron, angles 82 to 99°]", "O1": "2 Fe at 1.94 and 1.98 Å and 1 W at 1.98 Å", "O2": "1 W at 1.91 Å and 2 Fe at 1.94 and 2.15 Å", "O3": "1 W at 1.88 Å and 2 Fe at 2.05 and 2.10 Å"}, "shortest_distances_of_other_pairs_Å": {"Fe–W": 3.1, "Fe–Fe": 3.1}, "lowest_mixture_of_other_formulas": [{"formula": "Fe2O3", "space_group": "R-3c", "share_of_atoms": 0.556, "formation_energy_eV_per_atom": -1.703, "structure_is_from": "the Materials Project"}, {"formula": "WO3", "space_group": "Pbcn", "share_of_atoms": 0.444, "formation_energy_eV_per_atom": -2.2, "structure_is_from": "the Materials Project"}], "energy_above_that_mixture_meV_per_atom": 10}, "measured": ["Measured at an unlisted temperature: a = 4.576 Å, b = 16.766 Å and c = 4.967 Å (Pinto et al., Acta Crystallographica A 33, 663, 1977; COD 2310464). The relaxed volume is the same. In the measured cell, the relaxed fractional coordinates put every atom within 0.11 Å of its measured place.", "Measured: volume 10.59 Å³/atom (diffraction)."], "structure": {"cell": {"a": 4.576, "b": 16.739, "c": 4.977}, "sites": [["Fe", "4c", 0, 0.0554, 0.25], ["Fe", "4c", 0, 0.7247, 0.25], ["W", "4c", 0, 0.3858, 0.25], ["O", "8d", 0.2237, 0.2975, 0.0829], ["O", "8d", 0.2269, 0.3739, 0.5689], ["O", "8d", 0.2379, 0.0412, 0.5952]], "relaxed_in": "r²SCAN+U (U = 2.5 eV on Fe and 3 eV on W)", "before_relaxation": {"source": "a measured one from the Crystallography Open Database", "space_group": "Pbcn", "cell": {"a": 4.576, "b": 16.766, "c": 4.967}, "sites": [["Fe", "4c", 0, 0.061, 0.25], ["Fe", "4c", 0, 0.721, 0.25], ["W", "4c", 0, 0.386, 0.25], ["O", "8d", 0.225, 0.296, 0.087], ["O", "8d", 0.23, 0.375, 0.59], ["O", "8d", 0.24, 0.039, 0.59]]}}, "notes_on_the_results": {"notes": ["Through its 6 O, Fe1 shares edges with 2 Fe, and corners with 2 Fe (Fe–O–Fe 126°) and 6 W. Through its 6 O, Fe2 shares edges with 2 W, and corners with 6 Fe (Fe–O–Fe 125 to 126°) and 2 W. Through its 6 O, W shares edges with 2 Fe, and corners with 8 Fe.", "The relaxed crystal is itself among the listed phases, one from the Materials Project, and the Materials Project or the COD lists a sample in its space group.", "Occupations of the d shells' natural orbitals, out of 1 for each spin, with U = 2.5 eV on Fe and 3 eV on W: Fe1, majority 1.00 × 2, 0.99 × 3 and minority 0.24 × 2, 0.11, 0.10, 0.07; Fe2, majority 1.00 × 2, 0.99 × 3 and minority 0.26, 0.23, 0.11, 0.10, 0.09; W, majority 0.40 × 2, 0.35, 0.34, 0.32 and minority 0.39 × 2, 0.34, 0.31, 0.29.", "The band gap is direct, at the zone-boundary point k = (0, 0.5, 0). Here k is in the reciprocal axes of the conventional cell."]}, "run_times": {"relaxation_and_ground_state": ["The learned potential PET-OMat, first guess at the structure, which DFT may not use (36 atoms): 9 s on 4 vCPUs (Intel Xeon).", "r²SCAN+U single point, 12 runs (36 atoms, 24 k-points, spin-polarised): from 18 s (light settings) to 42 s on 4 vCPUs (AMD EPYC), summing to 5.9 min.", "r²SCAN+U single point, 44 runs (spin-polarised): from 9 s (36 atoms, 24 k-points, light settings) to 53 s (36 atoms, 112 k-points) on 16 vCPUs (AMD EPYC), summing to 16 min.", "r²SCAN+U relaxation, 4 runs (36 atoms, 24 k-points, spin-polarised): from 25 s to 59 s (both of those: 7 steps) on 16 vCPUs (AMD EPYC), summing to 2.5 min.", "r²SCAN+U single point (36 atoms, 24 k-points, light settings): 20 s on 4 vCPUs (AMD EPYC).", "r²SCAN+U single point with band energies, 3 runs (36 atoms, spin-polarised): from 21 s (16 k-points, bands at 17 k-points) to 63 s (112 k-points, bands at 78 k-points) on 16 vCPUs (AMD EPYC), summing to 2.3 min.", "r²SCAN+U+SOC single point with band energies (36 atoms, 16 k-points, bands at 17 k-points): 4.2 min on 16 vCPUs (AMD EPYC).", "Together these used 7.1 vCPU-hours."]}}